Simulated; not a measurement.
{"formula": "PdPtGe2", "space_group": "Pmc2_1", "property": "plasma frequency and Fermi velocity", "method": {"name": "r²SCAN", "program": "The DFT code and BoltzTraP2 26.3.1", "known_error": "In our tests on 28 metals, its plasma frequencies missed the measured ones by 13% in the median and were mostly too high, most of all in the magnets Fe and FeSn, at 1.7 and 2.6 times the measured."}, "notes": ["BoltzTraP2 interpolated the bands from 684 irreducible k-points. The sums over the Fermi surface are at 300 K, without spin–orbit coupling. The plasma frequency is Drude's, unscreened. All electrons are taken to have one mean free path λ, which isn't calculated. Correlations that make electrons heavier are left out."], "caution": "The crystal's structure or ground state is in some doubt; see the notes after the results.", "values": {"plasma_frequency_eV": 4.64, "rms_fermi_velocity_1e5_m_per_s": 7.19, "resistivity_times_mean_free_path_1e-16_ohm_m2": 17.3, "lowest_plasma_frequency_eV": 4.08, "highest_plasma_frequency_eV": 4.93, "resistivity_times_mean_free_path_along_best_axis_1e-16_ohm_m2": 15.2, "resistivity_times_mean_free_path_along_worst_axis_1e-16_ohm_m2": 21.9}, "structure": {"cell": {"a": 3.643, "b": 6.209, "c": 5.766}, "sites": [["Pd", "2a", 0, 0.0541, 0], ["Pt", "2b", 0.5, 0.4397, 0.0011], ["Ge", "2a", 0, 0.3336, 0.313], ["Ge", "2b", 0.5, 0.1682, 0.6878]], "relaxed_in": "r²SCAN", "starting_structure": "a calculated one from the Open Quantum Materials Database"}, "ground_state": {"method": "r²SCAN", "program": "dft", "energy_above_hull_meV_per_atom": 13, "magnetic_order": "none"}, "notes_on_the_results": {"notes": ["The plasma frequency is 4.93 eV along a, 4.86 along c and 4.08 along b, with a root mean square of 4.64. On their own k-mesh, these sums have 0.26 states per eV and atom at the Fermi level.", "The resistivity times λ is 15.2 × 10⁻¹⁶ Ω m² along c, 16.2 along a and 21.9 along b, with a harmonic mean of 17.3.", "The remaining notes are on the crystal's structure and ground state.", "The crystal lies 13 meV per atom above another structure of this formula, one from OQMD in space group P2_1/m."]}, "run_times": {"this_property": ["r²SCAN single point with band energies (8 atoms, 320 k-points, bands at 105 k-points): 49 s on 4 vCPUs (Intel Xeon).", "r²SCAN single point with band energies, 4 runs (8 atoms, 320 k-points): from 11 s (bands at 272 k-points) to 35 s (bands at 320 k-points) on 16 vCPUs, summing to 77 s.", "BoltzTraP2, band interpolation and Boltzmann transport, 3 runs (8 atoms, 4 bands): from 8 s (105 irreducible k-points) to 11 s (684 irreducible k-points) on 4 vCPUs (AMD EPYC), summing to 27 s.", "Together these used 26 vCPU-minutes."]}}